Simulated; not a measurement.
{"material": "amorphous SiO₂/largely crystalline HfO₂ with an oxide layer of 50% La and 50% Mo", "family": "dipole layers between amorphous silica and largely crystalline hafnia", "design": {"dopant": "La", "codopant": "Mo", "share": 50}, "added_cations_1e14_per_cm2": {"La": 3.63, "Mo": 3.63}, "method": "Learned potentials made this structure. NEP89 quenched the two films, and PET-MAD relaxed them, and then, with every mass set to 25 u, melted the middle of the stack at 5000 K, held it at 3200 K for 4.5 ps, cooled it to 1400 K in 9 ps and then to 100 K, and relaxed it. r²SCAN at 500 eV (PAW, Γ point, dipole correction) then relaxed it for up to 12 steps, towards 0.12 eV/Å. Atoms tagged 0 stayed where the potentials put them, and those tagged 2 moved as one body. The undoped stacks' and crystalline oxides' values were calculated beforehand in the DFT code, with the same PAW files. A threshold shift is the vacuum step of a blank, which is the same stack with a layer of HfO₂, less this stack's.", "check_against_measurements": "This method missed its check: for six elements, differences between mean shifts were 0.32 V off, where 0.25 was allowed and predicting no change gives 0.44. That supports a large change's direction, and not its size. The other quantities are unchecked. No measured shift was compared for Mo.", "limits": "There is no silicon channel, gate metal or fixed charge, and the layer was put at the interface by hand. The potentials have no explicit long-range electrostatics. PET-MAD's energies favour large dipoles more than r²SCAN's do, so it probably exaggerates differences between layers. The slab's free faces can set its gap. The melt's height is fixed by an assumed volume for each oxide, which the added thickness mostly repeats.", "note": "This is one small glass. Its step scatters from glass to glass by 0.6 to 1.2 V, depending on the layer, so only the mean of many is a prediction. A state's shares are as the DFT code divides it among the atoms, and another division would give other shares.", "zero_of_the_shifts": "The blank only adds HfO₂ to HfO₂, which should shift nothing, yet its vacuum step lies 0.26 ± 0.05 V from that of the stack with no layer, for an unknown cause. So the zero of these shifts is unsure by about that much, and those from the blank were mostly more negative than the measured ones.", "threshold_shift_of_all_cells_V": {"mean": -0.446, "standard_error": 0.066, "cells": 127, "mean_from_the_stack_with_no_layer": -0.179}, "r2SCAN": {"vacuum_step_hafnia_less_silica_eV": -0.278, "slab_gap_eV": 2.024, "highest_filled_state_shares": {"O": 0.94, "Si": 0.0, "Hf": 0.05, "Mo": 0.0, "La": 0.01}, "lowest_empty_state_shares": {"O": 0.42, "Si": 0.02, "Hf": 0.01, "Mo": 0.56, "La": 0.0}, "threshold_shift_V": -0.72, "largest_force_left_eV_per_angstrom": 0.115, "dopants": {"La": {"effective_coordination_number": 5.98, "oxygen_bond_angstrom": 2.465, "share_of_its_oxygens_on_Si": 0.05, "share_of_its_oxygens_on_Hf": 0.85}, "Mo": {"effective_coordination_number": 3.92, "oxygen_bond_angstrom": 1.777, "share_of_its_oxygens_on_Si": 0.18, "share_of_its_oxygens_on_Hf": 0.47}}, "Si_O_Si_bridges": 45, "oxygens_on_one_Si": 6, "O_O_bonds": 0}, "structure_from_the_learned_potentials": {"cell_angstrom": [10.5, 10.5, 30.0], "elements": "O O Si Si Si Si O Si O O O Si O O O O O O O O Si Si Si Si O O O O O O O Si O O O O O O Si O Si O O O Si Si Si Si O O Si Si Si O O O Si O O O O O O Si Si Si O O O O O O Hf O O O Hf O Hf O O Hf Hf O Hf O O O O Hf O Hf Hf O O O O O O O O O O O O O O O O Hf O O Hf Hf O Hf O O O O Hf Hf Hf O Hf Hf Hf Hf O O O O O O Hf O O O O Hf Hf O O Hf O O O Mo O O O La O O O Mo O Mo La O O O O La O O O O Mo La", "tags": "01000011111001110101001001000010001001101101101111101111101100010011000011211122222122212221112211222121211111121222211212121221121122211211212111111111111111111111111111", "positions_angstrom": [[1.488, 1.186, 6.836], [3.546, 1.478, 9.689], [5.208, 3.607, 6.18], [2.001, 6.512, 8.4], [0.108, 1.765, 7.53], [2.524, 10.424, 6.61], [3.211, 3.255, 11.521], [7.973, 1.255, 11.754], [3.801, 0.657, 12.147], [4.815, 7.79, 17.253], [6.618, 3.856, 9.857], [10.142, 4.735, 7.83], [2.964, 9.984, 8.128], [9.913, 10.177, 10.077], [4.722, 9.668, 10.17], [8.289, 0.402, 13.049], [0.076, 7.246, 5.036], [7.155, 8.803, 14.829], [6.92, 10.474, 6.048], [7.939, 8.473, 10.642], [5.449, 0.636, 6.382], [6.545, 5.991, 6.321], [4.073, 4.623, 11.355], [3.738, 6.014, 6.044], [5.057, 3.62, 7.796], [7.151, 7.144, 12.709], [7.717, 6.801, 5.565], [5.443, 2.107, 5.703], [2.614, 6.814, 5.212], [1.752, 9.341, 5.678], [2.18, 7.132, 9.892], [5.653, 4.68, 8.859], [9.348, 0.839, 7.021], [1.266, 7.563, 7.404], [9.395, 8.414, 12.958], [9.539, 5.99, 7.009], [3.376, 6.123, 7.63], [5.616, 9.302, 12.699], [9.367, 4.929, 10.778], [9.103, 8.836, 6.151], [4.373, 9.684, 11.762], [0.321, 1.894, 9.101], [10.342, 3.314, 7.05], [9.393, 1.954, 11.311], [6.751, 3.784, 11.474], [9.23, 7.217, 5.965], [2.974, 1.682, 11.188], [6.252, 8.132, 13.646], [4.427, 5.122, 9.846], [9.273, 4.536, 9.223], [0.029, 1.145, 10.489], [4.172, 0.146, 9.007], [2.498, 7.209, 11.473], [8.182, 4.44, 11.746], [9.394, 6.511, 11.11], [0.296, 4.428, 11.519], [8.496, 7.63, 11.892], [7.96, 9.428, 8.245], [1.42, 1.211, 11.312], [7.469, 0.48, 10.409], [6.523, 4.466, 5.754], [3.907, 4.44, 5.617], [3.986, 0.092, 5.862], [8.33, 9.759, 9.788], [1.427, 7.761, 5.788], [8.323, 10.082, 6.819], [5.474, 4.504, 12.152], [3.207, 5.831, 11.97], [5.176, 6.732, 5.854], [1.083, 5.178, 8.44], [6.45, 5.825, 7.972], [5.37, 0.556, 8.001], [7.311, 2.358, 20.966], [5.256, 2.673, 20.826], [7.484, 4.22, 23.142], [3.917, 5.607, 19.221], [9.038, 3.92, 18.732], [9.21, 5.454, 21.382], [7.485, 8.001, 24.521], [0.489, 6.754, 22.939], [3.984, 4.226, 23.151], [5.735, 5.337, 23.425], [3.983, 8.004, 24.526], [3.73, 2.598, 17.232], [5.735, 0.093, 23.433], [0.485, 4.225, 23.151], [9.234, 1.455, 24.913], [2.417, 5.348, 21.393], [2.234, 1.46, 24.921], [3.984, 2.756, 24.544], [5.735, 1.457, 24.911], [0.679, 2.244, 20.77], [7.52, 6.021, 20.595], [9.38, 0.069, 21.355], [2.235, 9.152, 24.957], [2.234, 3.905, 24.964], [10.474, 9.573, 15.751], [3.617, 10.484, 16.046], [9.231, 3.9, 24.963], [0.487, 9.479, 23.141], [3.977, 1.507, 22.958], [5.51, 10.361, 21.335], [2.233, 6.71, 24.904], [7.27, 0.91, 19.751], [7.483, 1.502, 22.956], [3.591, 0.288, 18.926], [9.441, 7.092, 16.226], [5.606, 5.551, 21.338], [6.782, 2.294, 12.045], [8.558, 5.212, 15.724], [8.911, 2.054, 17.821], [3.972, 6.755, 22.94], [8.917, 9.671, 14.428], [0.486, 8.002, 24.526], [5.737, 9.148, 24.953], [2.235, 0.098, 23.438], [7.485, 9.475, 23.134], [2.685, 2.742, 20.432], [10.039, 4.401, 16.871], [3.983, 9.479, 23.141], [7.95, 9.608, 20.24], [0.484, 2.755, 24.545], [4.0, 1.073, 20.783], [9.236, 6.705, 24.893], [10.023, 0.346, 17.441], [9.234, 5.336, 23.425], [2.234, 5.342, 23.43], [3.981, 4.342, 20.649], [7.282, 4.097, 19.896], [5.738, 3.902, 24.963], [8.714, 0.777, 15.784], [2.09, 0.357, 21.335], [5.733, 6.708, 24.891], [0.486, 1.507, 22.958], [7.484, 2.753, 24.541], [9.263, 2.794, 20.699], [6.139, 1.715, 16.126], [9.233, 9.146, 24.951], [8.111, 3.356, 14.748], [0.693, 7.86, 16.772], [9.236, 0.092, 23.434], [8.562, 6.004, 18.814], [7.483, 6.749, 22.937], [0.644, 9.581, 20.328], [3.874, 5.342, 16.162], [6.896, 6.197, 15.891], [7.538, 3.951, 17.151], [7.695, 2.35, 16.189], [1.286, 6.389, 17.938], [1.698, 4.644, 14.162], [9.677, 5.586, 13.901], [0.587, 6.303, 20.282], [0.546, 3.894, 19.35], [2.421, 7.615, 15.64], [8.55, 9.645, 18.297], [4.1, 7.009, 15.865], [0.401, 0.926, 19.358], [0.671, 5.408, 13.048], [1.808, 4.248, 17.335], [6.76, 7.892, 19.972], [1.319, 1.43, 16.965], [4.952, 7.349, 14.257], [9.628, 8.264, 20.395], [4.221, 7.59, 20.585], [3.221, 8.55, 11.921], [2.06, 8.195, 20.535], [1.198, 7.085, 12.485], [0.749, 9.227, 18.237], [3.067, 0.989, 17.296], [7.367, 7.718, 17.426]]}, "structure_after_r2SCAN": {"cell_angstrom": [10.5, 10.5, 30.0], "elements": "O O Si Si Si Si O Si O O O Si O O O O O O O O Si Si Si Si O O O O O O O Si O O O O O O Si O Si O O O Si Si Si Si O O Si Si Si O O O Si O O O O O O Si Si Si O O O O O O Hf O O O Hf O Hf O O Hf Hf O Hf O O O O Hf O Hf Hf O O O O O O O O O O O O O O O O Hf O O Hf Hf O Hf O O O O Hf Hf Hf O Hf Hf Hf Hf O O O O O O Hf O O O O Hf Hf O O Hf O O O Mo O O O La O O O Mo O Mo La O O O O La O O O O Mo La", "tags": "01000011111001110101001001000010001001101101101111101111101100010011000011211122222122212221112211222121211111121222211212121221121122211211212111111111111111111111111111", "positions_angstrom": [[1.488, 1.186, 6.836], [3.55, 1.474, 9.692], [5.208, 3.607, 6.18], [2.001, 6.512, 8.4], [0.108, 1.765, 7.53], [2.524, 10.424, 6.61], [3.197, 3.229, 11.521], [7.964, 1.159, 11.786], [3.804, 0.625, 12.145], [4.583, 7.599, 17.197], [6.618, 3.832, 9.834], [10.142, 4.735, 7.83], [2.964, 9.984, 8.128], [9.934, 10.103, 10.061], [4.71, 9.655, 10.157], [8.298, 0.376, 13.112], [0.076, 7.246, 5.036], [7.064, 8.679, 14.8], [6.92, 10.474, 6.048], [8.003, 8.288, 10.538], [5.449, 0.636, 6.382], [6.545, 5.991, 6.321], [4.077, 4.588, 11.356], [3.738, 6.014, 6.044], [5.057, 3.62, 7.796], [7.087, 7.052, 12.652], [7.717, 6.801, 5.565], [5.443, 2.107, 5.703], [2.614, 6.814, 5.212], [1.752, 9.341, 5.678], [2.176, 7.106, 9.896], [5.653, 4.68, 8.859], [9.348, 0.839, 7.021], [1.266, 7.563, 7.404], [9.324, 8.355, 12.939], [9.539, 5.99, 7.009], [3.376, 6.123, 7.63], [5.604, 9.213, 12.656], [9.37, 4.821, 10.791], [9.103, 8.836, 6.151], [4.359, 9.648, 11.752], [0.299, 1.861, 9.102], [10.342, 3.314, 7.05], [9.368, 1.862, 11.293], [6.737, 3.695, 11.452], [9.23, 7.217, 5.965], [2.972, 1.654, 11.195], [6.172, 8.013, 13.617], [4.424, 5.096, 9.844], [9.267, 4.521, 9.214], [0.025, 1.08, 10.481], [4.172, 0.146, 9.007], [2.489, 7.175, 11.486], [8.183, 4.307, 11.736], [9.412, 6.38, 11.213], [0.298, 4.317, 11.498], [8.461, 7.528, 11.886], [7.96, 9.428, 8.245], [1.421, 1.161, 11.293], [7.468, 0.306, 10.489], [6.523, 4.466, 5.754], [3.907, 4.44, 5.617], [3.986, 0.092, 5.862], [8.357, 9.654, 9.798], [1.427, 7.761, 5.788], [8.323, 10.082, 6.819], [5.479, 4.433, 12.14], [3.239, 5.816, 11.964], [5.176, 6.732, 5.854], [1.083, 5.178, 8.44], [6.45, 5.825, 7.972], [5.37, 0.556, 8.001], [6.984, 2.263, 20.929], [4.92, 2.503, 20.872], [7.11, 4.074, 23.085], [3.494, 5.19, 19.047], [8.769, 3.791, 18.709], [8.821, 5.29, 21.332], [7.111, 7.855, 24.464], [0.115, 6.608, 22.883], [3.61, 4.08, 23.095], [5.361, 5.191, 23.368], [3.608, 7.858, 24.47], [3.572, 2.427, 17.192], [5.361, -0.054, 23.377], [0.11, 4.079, 23.094], [8.86, 1.309, 24.857], [2.089, 5.216, 21.326], [1.859, 1.314, 24.864], [3.61, 2.61, 24.488], [5.36, 1.311, 24.855], [0.357, 2.135, 20.751], [7.158, 5.893, 20.513], [8.956, -0.046, 21.314], [1.86, 9.006, 24.901], [1.86, 3.758, 24.908], [10.358, 9.5, 15.782], [3.391, 10.331, 15.987], [8.857, 3.754, 24.906], [0.113, 9.333, 23.085], [3.603, 1.361, 22.901], [5.166, 10.129, 21.257], [1.859, 6.564, 24.848], [6.872, 0.827, 19.717], [7.109, 1.356, 22.899], [3.36, 0.074, 18.876], [9.304, 7.014, 16.201], [5.225, 5.429, 21.251], [6.745, 2.192, 11.984], [8.49, 5.099, 15.715], [8.679, 1.946, 17.786], [3.598, 6.609, 22.884], [8.836, 9.56, 14.461], [0.112, 7.856, 24.469], [5.362, 9.002, 24.896], [1.86, -0.048, 23.382], [7.11, 9.329, 23.078], [2.38, 2.555, 20.277], [9.888, 4.33, 16.938], [3.609, 9.333, 23.085], [7.502, 9.507, 20.227], [0.11, 2.609, 24.489], [3.674, 0.892, 20.73], [8.862, 6.559, 24.836], [9.761, 0.208, 17.488], [8.86, 5.19, 23.368], [1.86, 5.196, 23.373], [3.635, 4.139, 20.626], [6.942, 3.972, 19.816], [5.363, 3.756, 24.907], [8.455, 0.584, 15.832], [1.752, 0.231, 21.293], [5.358, 6.562, 24.835], [0.112, 1.361, 22.902], [7.11, 2.607, 24.485], [8.936, 2.66, 20.632], [5.962, 1.7, 15.904], [8.859, 8.999, 24.894], [8.12, 3.237, 14.705], [0.532, 7.755, 16.785], [8.862, -0.054, 23.378], [8.27, 5.889, 18.771], [7.109, 6.603, 22.881], [0.229, 9.441, 20.377], [3.679, 5.21, 16.021], [6.801, 6.072, 15.818], [7.344, 3.839, 17.07], [7.538, 2.25, 16.102], [1.117, 6.333, 17.979], [1.671, 4.548, 14.061], [9.649, 5.504, 13.922], [0.189, 6.192, 20.271], [0.252, 3.8, 19.414], [2.222, 7.487, 15.56], [8.234, 9.553, 18.327], [3.9, 6.881, 15.763], [0.043, 0.785, 19.393], [0.618, 5.35, 13.018], [1.76, 4.168, 17.527], [6.37, 7.747, 19.875], [1.119, 1.259, 17.05], [4.841, 7.264, 14.196], [9.205, 8.128, 20.441], [3.818, 7.427, 20.543], [3.184, 8.539, 11.902], [1.684, 8.077, 20.595], [1.19, 7.029, 12.477], [0.403, 9.055, 18.305], [2.874, 0.835, 17.261], [7.134, 7.603, 17.37]]}, "run_times": ["melt and quench of 2 cells with the learned potential PET-MAD, 64 runs (170 atoms): 2,538 to 6,444 s each on 4 vCPUs (AMD EPYC, Intel Xeon).", "r²SCAN relaxation, 128 runs (170 atoms): 143 to 1,009 s each on 16 vCPUs (AMD EPYC, Intel Xeon).", "HSE06 single point, 4 runs (170 atoms): 505 to 1,265 s each on 16 vCPUs (AMD EPYC, Intel Xeon)."]}